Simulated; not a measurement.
{"formula": "AgGa3Al12", "space_group": "P4/mmm", "property": "Bader charges", "method": {"name": "r²SCAN, with Bader's analysis of the density", "program": "our DFT code", "known_error": "In our tests on over 100 crystals, our DFT code's and VASP's mean charges of an element differed by 0.01 e in the median, and by about 0.3 e at most, in perchlorates, where our DFT code's match a calculation with all the electrons."}, "notes": ["Sites are numbered by element in the order of the structure's list, and are given only where an element's atoms differ by 0.05 e or more.", "A Bader charge is not an oxidation state: in a salt it's usually smaller, and in an alloy it also counts how the atoms share the space.", "Our own script averages the atoms' charges, and gives any maximum of the density on a bond between two like atoms of a non-metal or metalloid to those atoms.", "Electrons between the atoms, as in an electride, count as an atom's unless the density has a maximum there."], "values": {"mean_charges_e": {"Ag": -0.83, "Ga": -0.56, "Al": 0.21}, "charges_of_unlike_sites_e": {"Al1": 0.0, "Al2": 0.02, "Al3": 0.05, "Al4": 0.3, "Al5": 0.3}, "mean_basin_volumes_Å3": {"Ag": 20.9, "Ga": 19.2, "Al": 15.7}}, "structure": {"cell": {"a": 4.919, "c": 11.04}, "sites": [["Ag", "1a", 0, 0, 0], ["Ga", "1b", 0, 0, 0.5], ["Ga", "2g", 0, 0, 0.2508], ["Al", "1c", 0.5, 0.5, 0], ["Al", "1d", 0.5, 0.5, 0.5], ["Al", "2h", 0.5, 0.5, 0.2493], ["Al", "4i", 0, 0.5, 0.1255], ["Al", "4i", 0, 0.5, 0.3742]], "relaxed_in": "r²SCAN", "starting_structure": "a calculated one from the Alexandria database"}, "ground_state": {"method": "r²SCAN", "program": "our DFT code", "energy_above_hull_meV_per_atom": 129, "magnetic_order": "none"}, "run_times": {"this_property": ["Our DFT code, r²SCAN single point with Bader charges (16 atoms, 784 k-points): 22 s on 16 vCPUs (Intel Xeon)."]}}